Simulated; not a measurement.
{"series": "dissociative adsorption, as the face changes (reaction: SiH₂Cl₂(g) → SiHCl₂* + H*; crystal: 4H-SiC; cover of the other sites: H)", "what_changes": "the face", "about": "These values are gathered from the members' own records, and the series may have further members that aren't given here. A pair of members is compared in the methods that have both. The methods disagree on it if two put it in opposite orders, each by more than any stated margin, and it's otherwise too close to tell if one is within that margin. Signs are counted likewise. A percentage is null where the mean size is within the margin. Agreement between methods doesn't show that they're right.", "quantities": [{"quantity": "the barrier from the lowest earlier minimum on the surface to the saddle, in eV", "methods_and_checks": ["Plane-wave PAW DFT on slabs in the DFT code, with no zero-point terms. A learned potential proposed the structures, r²SCAN+rVV10 converged them, and any other method is a single point on those. This sort of step missed our check against measurements. Against 3 measured activation energies of hydrides' and HCl's sticking on Si(001) and Ge(001), with zero-point terms added and the lowest of our mechanisms for each, r²SCAN+rVV10 was off by 0.33 eV on average (98% of their mean size), and too low in each. On the same structures the error was 0.26 eV (77%) in HSE06-D3(BJ), 0.21 eV (62%) in rev-vdW-DF2, 0.19 eV (57%) in RPBE. An apparent activation energy of sticking is only a rough measure of the saddle's energy from the gas. RPBE has no dispersion term, so can put a state that dispersion binds, as it does a large adsorbed molecule, far too high. The methods' agreement is therefore also counted without it."], "members": [{"member": "(000-1) with bilayer steps, at two neighbouring atoms of a step's edge (bare Si and bare Si)", "note": "No path was found."}, {"member": "(000-1), at two neighbouring top atoms (bare C and bare C)", "note": "Its own record lists a doubt. The program warned of one of its states in rev-vdW-DF2 and RPBE.", "r²SCAN+rVV10": 0.16, "HSE06-D3(BJ)": 0.12, "rev-vdW-DF2": 0.08, "RPBE": 0.08}, {"member": "(0001) with bilayer steps, at two neighbouring atoms of a step's edge (bare C and bare C)", "note": "Only a part of the step has a saddle."}, {"member": "(0001), at two neighbouring top atoms (bare Si and bare Si)", "note": "No path was found."}, {"member": "(11-20), at two bonded surface atoms (bare Si and bare C)", "note": "Its reaction energy is for the product in which SiHCl₂ goes to the Si atom and H to the C atom, and its other values are for a path on which SiHCl₂ goes to the C atom and H to the Si atom.", "r²SCAN+rVV10": 0.12, "HSE06-D3(BJ)": 0.07, "rev-vdW-DF2": 0.14, "RPBE": 0.23, "ωB97M-V": 0.13}], "agreement": {"margin": 0.03, "all methods but RPBE": {"on_each_member's_sign": {"agree": 2, "disagree": 0}, "on_each_pair's_order": {"agree": 0, "disagree": 1}}, "all methods": {"on_each_member's_sign": {"agree": 2, "disagree": 0}, "on_each_pair's_order": {"agree": 0, "disagree": 1}}, "HSE06-D3(BJ) against r²SCAN+rVV10": {"on_each_member's_sign": {"agree": 2, "disagree": 0}, "on_each_pair's_order": {"agree": 1, "disagree": 0}, "mean_difference": -0.045, "mean_absolute_difference_as_percent_of_the_mean_size": 32.1, "mean_absolute_difference_in_changes_between_members_as_percent_of_their_mean_size": 25.0}, "rev-vdW-DF2 against r²SCAN+rVV10": {"on_each_member's_sign": {"agree": 2, "disagree": 0}, "on_each_pair's_order": {"agree": 0, "disagree": 1}, "mean_difference": -0.03, "mean_absolute_difference_as_percent_of_the_mean_size": 35.7, "mean_absolute_difference_in_changes_between_members_as_percent_of_their_mean_size": 250.0}, "RPBE against r²SCAN+rVV10": {"on_each_member's_sign": {"agree": 2, "disagree": 0}, "on_each_pair's_order": {"agree": 0, "disagree": 1}, "mean_difference": 0.015, "mean_absolute_difference_as_percent_of_the_mean_size": 67.9, "mean_absolute_difference_in_changes_between_members_as_percent_of_their_mean_size": 475.0}}}, {"quantity": "the largest rise on the whole way from the reactants to the products, any desorption included, in eV", "methods_and_checks": ["Plane-wave PAW DFT on slabs in the DFT code, with no zero-point terms. A learned potential proposed the structures, r²SCAN+rVV10 converged them, and any other method is a single point on those. This sort of step missed our check against measurements. Against 3 measured activation energies of hydrides' and HCl's sticking on Si(001) and Ge(001), with zero-point terms added and the lowest of our mechanisms for each, r²SCAN+rVV10 was off by 0.33 eV on average (98% of their mean size), and too low in each. On the same structures the error was 0.26 eV (77%) in HSE06-D3(BJ), 0.21 eV (62%) in rev-vdW-DF2, 0.19 eV (57%) in RPBE. An apparent activation energy of sticking is only a rough measure of the saddle's energy from the gas. RPBE has no dispersion term, so can put a state that dispersion binds, as it does a large adsorbed molecule, far too high. The methods' agreement is therefore also counted without it."], "members": [{"member": "(000-1) with bilayer steps, at two neighbouring atoms of a step's edge (bare Si and bare Si)", "note": "No path was found."}, {"member": "(000-1), at two neighbouring top atoms (bare C and bare C)", "note": "Its own record lists a doubt. The program warned of one of its states in rev-vdW-DF2 and RPBE.", "r²SCAN+rVV10": 0.16, "HSE06-D3(BJ)": 0.12, "rev-vdW-DF2": 0.08, "RPBE": 0.25}, {"member": "(0001) with bilayer steps, at two neighbouring atoms of a step's edge (bare C and bare C)", "note": "Its own record lists a doubt. The program warned of one of its states in rev-vdW-DF2.", "r²SCAN+rVV10": 0.23, "HSE06-D3(BJ)": 0.18, "rev-vdW-DF2": 0.16, "RPBE": 0.56, "ωB97M-V": 0.36}, {"member": "(0001), at two neighbouring top atoms (bare Si and bare Si)", "note": "No path was found."}, {"member": "(11-20), at two bonded surface atoms (bare Si and bare C)", "note": "Its reaction energy is for the product in which SiHCl₂ goes to the Si atom and H to the C atom, and its other values are for a path on which SiHCl₂ goes to the C atom and H to the Si atom.", "r²SCAN+rVV10": 0.12, "HSE06-D3(BJ)": 0.07, "rev-vdW-DF2": 0.14, "RPBE": 0.44, "ωB97M-V": 0.13}], "agreement": {"margin": 0.03, "all methods but RPBE": {"on_each_member's_sign": {"agree": 3, "disagree": 0}, "on_each_pair's_order": {"agree": 1, "disagree": 1, "too_close_to_tell": 1}}, "all methods": {"on_each_member's_sign": {"agree": 3, "disagree": 0}, "on_each_pair's_order": {"agree": 1, "disagree": 1, "too_close_to_tell": 1}}, "HSE06-D3(BJ) against r²SCAN+rVV10": {"on_each_member's_sign": {"agree": 3, "disagree": 0}, "on_each_pair's_order": {"agree": 3, "disagree": 0}, "mean_difference": -0.0467, "mean_absolute_difference_as_percent_of_the_mean_size": 27.5, "mean_absolute_difference_in_changes_between_members_as_percent_of_their_mean_size": 9.1}, "rev-vdW-DF2 against r²SCAN+rVV10": {"on_each_member's_sign": {"agree": 3, "disagree": 0}, "on_each_pair's_order": {"agree": 1, "disagree": 1, "too_close_to_tell": 1}, "mean_difference": -0.0433, "mean_absolute_difference_as_percent_of_the_mean_size": 33.3, "mean_absolute_difference_in_changes_between_members_as_percent_of_their_mean_size": 90.9}, "ωB97M-V against r²SCAN+rVV10": {"on_each_member's_sign": {"agree": 2, "disagree": 0}, "on_each_pair's_order": {"agree": 1, "disagree": 0}, "mean_difference": 0.07, "mean_absolute_difference_as_percent_of_the_mean_size": 40.0, "mean_absolute_difference_in_changes_between_members_as_percent_of_their_mean_size": 109.1}, "RPBE against r²SCAN+rVV10": {"on_each_member's_sign": {"agree": 3, "disagree": 0}, "on_each_pair's_order": {"agree": 2, "disagree": 1}, "mean_difference": 0.247, "mean_absolute_difference_as_percent_of_the_mean_size": 145.1, "mean_absolute_difference_in_changes_between_members_as_percent_of_their_mean_size": 218.2}}}, {"quantity": "the saddle's energy from the gas, in eV", "methods_and_checks": ["Plane-wave PAW DFT on slabs in the DFT code, with no zero-point terms. A learned potential proposed the structures, r²SCAN+rVV10 converged them, and any other method is a single point on those. This sort of step missed our check against measurements. Against 3 measured activation energies of hydrides' and HCl's sticking on Si(001) and Ge(001), with zero-point terms added and the lowest of our mechanisms for each, r²SCAN+rVV10 was off by 0.33 eV on average (98% of their mean size), and too low in each. On the same structures the error was 0.26 eV (77%) in HSE06-D3(BJ), 0.21 eV (62%) in rev-vdW-DF2, 0.19 eV (57%) in RPBE. An apparent activation energy of sticking is only a rough measure of the saddle's energy from the gas. RPBE has no dispersion term, so can put a state that dispersion binds, as it does a large adsorbed molecule, far too high. The methods' agreement is therefore also counted without it."], "members": [{"member": "(000-1) with bilayer steps, at two neighbouring atoms of a step's edge (bare Si and bare Si)", "note": "No path was found."}, {"member": "(000-1), at two neighbouring top atoms (bare C and bare C)", "note": "Its own record lists a doubt. The program warned of one of its states in rev-vdW-DF2 and RPBE.", "r²SCAN+rVV10": -0.22, "HSE06-D3(BJ)": -0.43, "rev-vdW-DF2": -0.31, "RPBE": 0.25}, {"member": "(0001) with bilayer steps, at two neighbouring atoms of a step's edge (bare C and bare C)", "note": "Only a part of the step has a saddle."}, {"member": "(0001), at two neighbouring top atoms (bare Si and bare Si)", "note": "No path was found."}, {"member": "(11-20), at two bonded surface atoms (bare Si and bare C)", "note": "Its reaction energy is for the product in which SiHCl₂ goes to the Si atom and H to the C atom, and its other values are for a path on which SiHCl₂ goes to the C atom and H to the Si atom.", "r²SCAN+rVV10": -0.38, "HSE06-D3(BJ)": -0.61, "rev-vdW-DF2": -0.32, "RPBE": 0.44, "ωB97M-V": -0.4}], "agreement": {"margin": 0.03, "all methods but RPBE": {"on_each_member's_sign": {"agree": 2, "disagree": 0}, "on_each_pair's_order": {"agree": 0, "disagree": 0, "too_close_to_tell": 1}}, "all methods": {"on_each_member's_sign": {"agree": 0, "disagree": 2}, "on_each_pair's_order": {"agree": 0, "disagree": 1}}, "HSE06-D3(BJ) against r²SCAN+rVV10": {"on_each_member's_sign": {"agree": 2, "disagree": 0}, "on_each_pair's_order": {"agree": 1, "disagree": 0}, "mean_difference": -0.22, "mean_absolute_difference_as_percent_of_the_mean_size": 73.3, "mean_absolute_difference_in_changes_between_members_as_percent_of_their_mean_size": 12.5}, "rev-vdW-DF2 against r²SCAN+rVV10": {"on_each_member's_sign": {"agree": 2, "disagree": 0}, "on_each_pair's_order": {"agree": 0, "disagree": 0, "too_close_to_tell": 1}, "mean_difference": -0.015, "mean_absolute_difference_as_percent_of_the_mean_size": 25.0, "mean_absolute_difference_in_changes_between_members_as_percent_of_their_mean_size": 93.8}, "RPBE against r²SCAN+rVV10": {"on_each_member's_sign": {"agree": 0, "disagree": 2}, "on_each_pair's_order": {"agree": 0, "disagree": 1}, "mean_difference": 0.645, "mean_absolute_difference_as_percent_of_the_mean_size": 215.0, "mean_absolute_difference_in_changes_between_members_as_percent_of_their_mean_size": 218.8}}}, {"quantity": "the reaction energy, in eV", "methods_and_checks": ["Plane-wave PAW DFT on slabs in the DFT code, with no zero-point terms. A learned potential proposed the structures, r²SCAN+rVV10 converged them, and any other method is a single point on those. This sort of step missed our check against measurements. Against 3 measured activation energies of hydrides' and HCl's sticking on Si(001) and Ge(001), with zero-point terms added and the lowest of our mechanisms for each, r²SCAN+rVV10 was off by 0.33 eV on average (98% of their mean size), and too low in each. On the same structures the error was 0.26 eV (77%) in HSE06-D3(BJ), 0.21 eV (62%) in rev-vdW-DF2, 0.19 eV (57%) in RPBE. An apparent activation energy of sticking is only a rough measure of the saddle's energy from the gas. RPBE has no dispersion term, so can put a state that dispersion binds, as it does a large adsorbed molecule, far too high. The methods' agreement is therefore also counted without it."], "members": [{"member": "(000-1) with bilayer steps, at two neighbouring atoms of a step's edge (bare Si and bare Si)", "note": "Its own record lists a doubt. The program warned of one of its states in RPBE.", "r²SCAN+rVV10": -3.08, "HSE06-D3(BJ)": -3.51, "rev-vdW-DF2": -3.11, "RPBE": -2.22, "ωB97M-V": -3.58}, {"member": "(000-1), at two neighbouring top atoms (bare C and bare C)", "note": "Its own record lists a doubt.", "r²SCAN+rVV10": -4.46, "HSE06-D3(BJ)": -4.93, "rev-vdW-DF2": -4.52, "RPBE": -3.49}, {"member": "(0001) with bilayer steps, at two neighbouring atoms of a step's edge (bare C and bare C)", "note": "Its own record lists a doubt.", "r²SCAN+rVV10": -3.77, "HSE06-D3(BJ)": -4.26, "rev-vdW-DF2": -3.86, "RPBE": -2.76, "ωB97M-V": -4.34}, {"member": "(0001), at two neighbouring top atoms (bare Si and bare Si)", "note": "Its own record lists a doubt.", "r²SCAN+rVV10": -2.79, "HSE06-D3(BJ)": -3.24, "rev-vdW-DF2": -2.84, "RPBE": -1.95, "ωB97M-V": -3.28}, {"member": "(11-20), at two bonded surface atoms (bare Si and bare C)", "note": "Its reaction energy is for the product in which SiHCl₂ goes to the Si atom and H to the C atom, and its other values are for a path on which SiHCl₂ goes to the C atom and H to the Si atom.", "r²SCAN+rVV10": -2.97, "HSE06-D3(BJ)": -3.28, "rev-vdW-DF2": -2.84, "RPBE": -1.98, "ωB97M-V": -3.07}], "agreement": {"margin": 0.03, "all methods but RPBE": {"on_each_member's_sign": {"agree": 5, "disagree": 0}, "on_each_pair's_order": {"agree": 9, "disagree": 1}}, "all methods": {"on_each_member's_sign": {"agree": 5, "disagree": 0}, "on_each_pair's_order": {"agree": 9, "disagree": 1}}, "HSE06-D3(BJ) against r²SCAN+rVV10": {"on_each_member's_sign": {"agree": 5, "disagree": 0}, "on_each_pair's_order": {"agree": 10, "disagree": 0}, "mean_difference": -0.43, "mean_absolute_difference_as_percent_of_the_mean_size": 12.6, "mean_absolute_difference_in_changes_between_members_as_percent_of_their_mean_size": 9.7}, "rev-vdW-DF2 against r²SCAN+rVV10": {"on_each_member's_sign": {"agree": 5, "disagree": 0}, "on_each_pair's_order": {"agree": 9, "disagree": 0, "too_close_to_tell": 1}, "mean_difference": -0.02, "mean_absolute_difference_as_percent_of_the_mean_size": 2.1, "mean_absolute_difference_in_changes_between_members_as_percent_of_their_mean_size": 11.4}, "ωB97M-V against r²SCAN+rVV10": {"on_each_member's_sign": {"agree": 4, "disagree": 0}, "on_each_pair's_order": {"agree": 5, "disagree": 1}, "mean_difference": -0.415, "mean_absolute_difference_as_percent_of_the_mean_size": 13.2, "mean_absolute_difference_in_changes_between_members_as_percent_of_their_mean_size": 46.6}, "RPBE against r²SCAN+rVV10": {"on_each_member's_sign": {"agree": 5, "disagree": 0}, "on_each_pair's_order": {"agree": 9, "disagree": 0, "too_close_to_tell": 1}, "mean_difference": 0.934, "mean_absolute_difference_as_percent_of_the_mean_size": 27.4, "mean_absolute_difference_in_changes_between_members_as_percent_of_their_mean_size": 11.4}}}, {"quantity": "the adsorption energy, in eV", "methods_and_checks": ["Plane-wave PAW DFT on slabs in the DFT code, with no zero-point terms. A learned potential proposed the structures, r²SCAN+rVV10 converged them, and any other method is a single point on those. This sort of step missed our check against measurements. Against 3 measured activation energies of hydrides' and HCl's sticking on Si(001) and Ge(001), with zero-point terms added and the lowest of our mechanisms for each, r²SCAN+rVV10 was off by 0.33 eV on average (98% of their mean size), and too low in each. On the same structures the error was 0.26 eV (77%) in HSE06-D3(BJ), 0.21 eV (62%) in rev-vdW-DF2, 0.19 eV (57%) in RPBE. An apparent activation energy of sticking is only a rough measure of the saddle's energy from the gas. RPBE has no dispersion term, so can put a state that dispersion binds, as it does a large adsorbed molecule, far too high. The methods' agreement is therefore also counted without it."], "members": [{"member": "(000-1), at two neighbouring top atoms (bare C and bare C)", "note": "Its own record lists a doubt.", "r²SCAN+rVV10": -0.38, "HSE06-D3(BJ)": -0.55, "rev-vdW-DF2": -0.38, "RPBE": 0.17}, {"member": "(0001) with bilayer steps, at two neighbouring atoms of a step's edge (bare C and bare C)", "note": "Its own record lists a doubt.", "r²SCAN+rVV10": -0.29, "HSE06-D3(BJ)": -0.45, "rev-vdW-DF2": -0.3, "RPBE": 0.18, "ωB97M-V": -0.37}, {"member": "(11-20), at two bonded surface atoms (bare Si and bare C)", "note": "Its reaction energy is for the product in which SiHCl₂ goes to the Si atom and H to the C atom, and its other values are for a path on which SiHCl₂ goes to the C atom and H to the Si atom.", "r²SCAN+rVV10": -0.5, "HSE06-D3(BJ)": -0.68, "rev-vdW-DF2": -0.46, "RPBE": 0.22, "ωB97M-V": -0.54}], "agreement": {"margin": 0.03, "all methods but RPBE": {"on_each_member's_sign": {"agree": 3, "disagree": 0}, "on_each_pair's_order": {"agree": 3, "disagree": 0}}, "all methods": {"on_each_member's_sign": {"agree": 0, "disagree": 3}, "on_each_pair's_order": {"agree": 0, "disagree": 2, "too_close_to_tell": 1}}, "HSE06-D3(BJ) against r²SCAN+rVV10": {"on_each_member's_sign": {"agree": 3, "disagree": 0}, "on_each_pair's_order": {"agree": 3, "disagree": 0}, "mean_difference": -0.17, "mean_absolute_difference_as_percent_of_the_mean_size": 43.6, "mean_absolute_difference_in_changes_between_members_as_percent_of_their_mean_size": 9.5}, "rev-vdW-DF2 against r²SCAN+rVV10": {"on_each_member's_sign": {"agree": 3, "disagree": 0}, "on_each_pair's_order": {"agree": 3, "disagree": 0}, "mean_difference": 0.01, "mean_absolute_difference_as_percent_of_the_mean_size": 4.3, "mean_absolute_difference_in_changes_between_members_as_percent_of_their_mean_size": 23.8}, "ωB97M-V against r²SCAN+rVV10": {"on_each_member's_sign": {"agree": 2, "disagree": 0}, "on_each_pair's_order": {"agree": 1, "disagree": 0}, "mean_difference": -0.06, "mean_absolute_difference_as_percent_of_the_mean_size": 15.2, "mean_absolute_difference_in_changes_between_members_as_percent_of_their_mean_size": 19.0}, "RPBE against r²SCAN+rVV10": {"on_each_member's_sign": {"agree": 0, "disagree": 3}, "on_each_pair's_order": {"agree": 0, "disagree": 2, "too_close_to_tell": 1}, "mean_difference": 0.58, "mean_absolute_difference_as_percent_of_the_mean_size": 148.7, "mean_absolute_difference_in_changes_between_members_as_percent_of_their_mean_size": 119.0}}}]}